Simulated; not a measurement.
{"formula": "Y3CuSiS7", "space_group": "P6_3", "property": "point defect", "of": {"defect": "Cu on Y's site"}, "method": {"name": "HSE06 supercell at one k-point, with the atoms held where r²SCAN left them after a search in PBEsol, and corrected for its size", "program": "VASP 6.6.1, with our DFT code for the band gap and the permittivities, and pydefect 0.10.1 for the correction"}, "notes": ["Charges from 0 to −4 were calculated, in a supercell of 48 atoms whose images lie 9.9 Å apart. There, at one mean-value k-point, away from Γ, VASP relaxed 19 defect structures with PBEsol, and then, with r²SCAN, the best at each charge that the defect held. A relaxation stops, often at its first step in the second functional, once it is predicted to gain under 4 meV more in the first or 8 meV in the second, and that gain is counted. One that runs out of steps may have up to 50 meV left. The size correction (after Kumagai and Oba) uses a static permittivity of 14.5 to 17.0 by axis.", "Each charge's spin was chosen at a k-point that splits degenerate levels, and in PBEsol unless another came close there, so a higher one may be the true one. Only the nearest neighbours are listed, so longer bonds may be left out.", "The remaining notes are on the crystal's structure and ground state.", "r²SCAN puts Cu's and Ag's filled d levels too high, so such a compound's gap is typically 0.6 to 1.1 eV too narrow, and can close."], "caution": "Some of these results are doubtful; see the notes after them.", "values": {"host_band_gap_eV": 2.75, "stable_charges": [0, -1, -2], "further_charges_may_be_stable": true, "transition_levels": [{"charges": "0/-1", "above_valence_band_eV": 0.27, "below_conduction_band_eV": 2.48}, {"charges": "-1/-2", "above_valence_band_eV": 1.23, "below_conduction_band_eV": 1.51}]}, "structure": {"cell": {"a": 9.887, "c": 5.704}, "sites": [["Y", "6c", 0.1291, 0.3574, 0], ["Cu", "2a", 0, 0, 0.4558], ["Si", "2b", "1/3", "2/3", 0.5892], ["S", "2b", "1/3", "2/3", 0.2209], ["S", "6c", 0.0941, 0.2565, 0.4713], ["S", "6c", 0.1072, 0.5835, 0.7375]], "relaxed_in": "r²SCAN", "starting_structure": "a calculated one from the Materials Project"}, "ground_state": {"method": "r²SCAN", "program": "our DFT code", "energy_above_hull_meV_per_atom": 0, "magnetic_order": "none"}, "notes_on_the_results": {"notes": ["VASP then ran HSE06 on three of the defect's structures and on the perfect cell, with the atoms held. Those are the states that were stable in r²SCAN or might become so, with any other spin that lay lowest in PBEsol but that neither of the two could hold, and the hybrid hasn't tested any other charge. The valence-band top is the perfect cell's highest level, moved by r²SCAN's step from its k-point to the true top, and the gap of 2.7 eV is HSE06's by our DFT code.", "As the Fermi level rises through the gap, the defect's charge goes from 0 to −1, then −2. (0/−1) lies 0.27 eV above the valence-band top and 2.48 eV below the conduction-band bottom. (−1/−2) lies 1.23 eV above the valence-band top and 1.51 eV below the conduction-band bottom. No positive state was found to be stable in the gap.", "Counting from the valence-band top, the study from r²SCAN's energies, in the same gap, has (0/−1) at 0.70 eV; (−1/−2) at 1.37 eV.", "At a charge of −2, it has 3 S at 2.28 to 2.32 Å and 1 Cu at 3.04 Å, where Y had 8 S at 2.76 to 3.14 Å and 1 Cu at 3.11 Å (of which 5 S are now 3.29 to 4.14 Å away), and lies 1.3 Å off the site. At a charge of −1, with one unpaired electron and 51% of the atoms' spin on one Cu, it has 4 S at 2.39 to 2.46 Å, where Y had 8 S at 2.76 to 3.14 Å and 1 Cu at 3.11 Å (of which 1 Cu is now 3.52 Å away and 4 S are now 3.59 to 4.05 Å away), and lies 1.3 Å off the site. At a charge of 0, it has 4 S at 2.31 to 2.44 Å, where Y had 8 S at 2.76 to 3.14 Å and 1 Cu at 3.11 Å (of which 1 Cu is now 3.48 Å away and 4 S are now 3.54 to 4.04 Å away), and lies 1.3 Å off the site.", "Where Cu has a partly filled d or f shell, its levels are less sure, since its structures and spins come from semilocal functionals, and a hybrid too can misplace such a shell. No run was made at a positive charge, since the search stops where PBEsol shows no level of the defect's own for more holes, so such a state isn't ruled out.", "HSE06 often makes so wide a gap too narrow, by a few tenths of an eV or, in the widest, by over 2 eV, so levels may lie further from one edge or both than is given, and one just inside the true gap may be missed."], "on_the_method": {"known_error": "This sort of defect wasn't checked systematically, but donors' levels deeper than 0.1 eV were 0.3 eV from measured ones on average, and anion vacancies' 0.5 eV."}}, "run_times": {"this_property": ["Our DFT code, r²SCAN single point (24 atoms, 36 k-points): 24 s on 4 vCPUs (Intel Xeon).", "Our DFT code, HSE06 single point with band energies (24 atoms, 36 k-points, bands at 2 k-points): 3.7 min on 16 vCPUs (Intel Xeon).", "Our DFT code, r²SCAN single point with band energies (24 atoms, 45 k-points, bands at 4 k-points): 35 s on 4 vCPUs (Intel Xeon).", "Our DFT code, r²SCAN DFPT Γ-point phonons, permittivity and Born charges with their ground state (24 atoms, 45 k-points, further k-points of its own for the field's response): 1.9 min on 16 vCPUs (AMD EPYC).", "pydefect, finite-size charge corrections, 19 runs: 1 to 4 s each on 4 vCPUs (AMD EPYC), summing to 52 s.", "Its runs, timed or not, include those on the perfect crystal, and the semilocal search for the defect's structures."]}}